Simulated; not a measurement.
{"formula": "BiPt2Te3", "space_group": "P-3m1", "property": "plasma frequency and Fermi velocity", "method": {"name": "r²SCAN+rVV10", "program": "The DFT code and BoltzTraP2 26.3.1", "known_error": "In our tests on 28 metals, its plasma frequencies missed the measured ones by 13% in the median and were mostly too high, most of all in the magnets Fe and FeSn, at 1.7 and 2.6 times the measured."}, "notes": ["BoltzTraP2 interpolated the bands from 1429 irreducible k-points. The sums over the Fermi surface are at 300 K, without spin–orbit coupling. The plasma frequency is Drude's, unscreened. All electrons are taken to have one mean free path λ, which isn't calculated. Correlations that make electrons heavier are left out."], "values": {"plasma_frequency_eV": 4.57, "rms_fermi_velocity_1e5_m_per_s": 7.63, "resistivity_times_mean_free_path_1e-16_ohm_m2": 19.1, "lowest_plasma_frequency_eV": 3.86, "highest_plasma_frequency_eV": 4.89, "resistivity_times_mean_free_path_along_best_axis_1e-16_ohm_m2": 17.0, "resistivity_times_mean_free_path_along_worst_axis_1e-16_ohm_m2": 25.3}, "structure": {"cell": {"a": 8.132, "c": 5.318}, "sites": [["Bi", "2d", "1/3", "2/3", 0.2927], ["Pt", "1a", 0, 0, 0], ["Pt", "3e", 0.5, 0, 0], ["Te", "6i", 0.1708, 0.8292, 0.7532]], "relaxed_in": "r²SCAN+rVV10", "starting_structure": "a calculated one from the Alexandria database"}, "ground_state": {"method": "r²SCAN+rVV10", "program": "dft", "energy_above_hull_meV_per_atom": 4, "magnetic_order": "none"}, "notes_on_the_results": {"notes": ["The plasma frequency is 4.89 eV in the ab plane and 3.86 along c, with a root mean square of 4.57. On their own k-mesh, these sums have 0.35 states per eV and atom at the Fermi level.", "The resistivity times λ is 17.0 × 10⁻¹⁶ Ω m² in the ab plane and 25.3 along c, with a harmonic mean of 19.1."]}, "run_times": {"this_property": ["r²SCAN+rVV10 single point with band energies, 9 runs (12 atoms, 180 k-points): from 9 s (bands at 31 k-points) to 70 s (bands at 1,429 k-points) on 16 vCPUs (AMD EPYC), summing to 5.2 min.", "BoltzTraP2, band interpolation and Boltzmann transport, 5 runs (12 atoms, 4 bands): from 3 s (31 irreducible k-points) to 13 s (1,429 irreducible k-points) on 4 vCPUs (AMD EPYC), summing to 32 s.", "Together these used 86 vCPU-minutes."]}}